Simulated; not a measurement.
{"property": "hyperfine couplings of a paramagnetic defect, as ESR and ENDOR would see them", "host": "quartz-type GeO₂", "formula": "GeO2", "defect": "Al on a site of Ge next to Al on a site of Ge", "symbol": "Al_Ge–Al_Ge", "charge": -1, "spin_S": "1/2", "method": "Every coupling is calculated by DFT, and not measured, in the plane-wave PAW program VASP 6.6.1 (a patched build), with the tensors as in Szász, Hornos, Marsman and Gali (Phys. Rev. B 88, 075202). Each is under its method's name: the screened hybrid HSE06; DD-PBE0, an unscreened hybrid with a share of 1/ε∞ = 0.339 of exact exchange (with ε∞ from r²SCAN in our DFT code); the meta-GGA r²SCAN; or the GGA PBEsol. With less exact exchange a trapped carrier tends to spread further. The cell has 126 sites, on r²SCAN's lattice from our DFT code, with the Γ point alone, a cutoff of 400 eV and the PAW files Al_GW, Ge_d_GW and O. The starting structure and the spin came from an earlier search over sites, shapes and spins, in r²SCAN and HSE06 in our DFT code. HSE06 relaxed it at that spin, aiming at forces under 0.05 eV/Å. Each method was then made self-consistent at that one structure and spin, from HSE06's orbitals. The contact term includes VASP's perturbative term for the core's polarisation at O, which VASP finds with a GGA's potential in every method. It leaves out the frozen core's polarisation at Al and Ge. The calculation is scalar-relativistic, with no spin–orbit coupling, and so has no g shift and no orbital term. It has no vibrations either. Nuclear spins, moments and abundances are from EasySpin's table, after Stone (IAEA INDC(NDS)-0658 and 0650).", "lab_check": "For nuclei other than transition-metal guests' own, the method passed its check against 73 measured couplings of 45 centres: HSE06's median error in a coupling's size was 7%, with 65 within 30%. DD-PBE0's was 7%, r²SCAN's 10% and PBEsol's 19%. HSE06's median error in 16 measured quadrupole couplings' sizes was 8%, and 58 of 71 centres had the point group of their source's model. Signs weren't checked, and many of the measured values were read from abstracts or from others' tables. Another 8 measured centres have no finished calculation.", "known_error": "In tests in HSE06 on a few centres, the largest coupling of the atom with the most spin changed by up to 7% in a cell twice as large (5 centres, in SiC, AlN, Si₃N₄ and HfO₂), by up to 3% with a higher cutoff and finer grids (9 centres), and by under 1% when relaxed further (10). In the first two of those tests, weaker couplings changed by up to 11% and 6%. All of those were at the Γ point. For five more centres in smaller cells of InGaZnO₄, In₂O₃ and ZnO, three of them at a mean-value point, the higher cutoff and finer grids changed none by over 4%. In narrower gaps the spin reaches further, and the errors are larger: for Se⁺ in Si, in PBEsol, 512 sites on a mesh changed the nearest Si's coupling by about 20%, and a weaker one by over a factor of two. Each PAW file was tested on a few small radicals or free ions, against all-electron X2C in PySCF in the same functional, with the coupling's operator by our own code. Each isotope below has VASP's error in a for the worst test with s-like spin, and for the worst with pure p or d spin, whose a comes from polarisation alone, where there was such a test. Those errors are percentages of the all-electron HSE06 value, and a positive one lies on the side away from zero. With p or d spin, much of r²SCAN's and PBEsol's difference from HSE06 in a is this error in the core's treatment, so b and the atoms' spins compare the functionals more fairly. The field gradients weren't tested in that way. Quadrupole couplings of B, Zn, Ga, Ge and In may be somewhat off. Searching 61 defects again, with three times the random moves, found a lower state at 7 of their 183 stable charges (4%).", "definitions": "Couplings are for H = S·A·I, with the state's whole spin S, and include the sign of the isotope's magnetic moment. The isotropic part a is the contact term. The axial part b is half of the dipolar principal value of largest size, so an axial tensor has a + 2b along its axis and a − b across it. At g = 2, 28.0 MHz splits a line by 1 mT. Vzz is the electric field gradient's principal value of largest size, and η is |Vxx − Vyy|/|Vzz|. In the methods other than HSE06, b and Vzz are from the principal values whose axes lie nearest to HSE06's. An atom's spin is the net spin, in electrons, of all the space that is nearer to it than to any other atom, so a vacancy's is shared among its neighbours. The parts by angular momentum are those within its PAW sphere, which misses much of a diffuse orbital and can take in some of a neighbour's. Places are in Å from the defect's middle. They and the axes are in the Cartesian frame of the primitive cell below. A small v is a vacancy.", "notes": ["The quadrupole coupling of Al may be somewhat too small, through its PAW file."], "structure_in_HSE06": {"in_words": "One Al lies on a 4-fold site of Ge, with 4 O at 1.71 to 1.84 Å. One Al lies on a 4-fold site of Ge, with 4 O at 1.72 to 1.83 Å. Those two atoms are 3.37 Å apart.", "atoms_as_element_x_y_z_spin": ["Al 1.34 -0.28 -0.99 -0.01", "Al -1.34 0.28 0.99 0.00", "O 2.90 -0.47 -0.32 0.02", "O 0.65 -1.78 -1.47 0.00", "O -1.31 -0.77 2.35 0.03", "O -2.11 -0.36 -0.41 0.01", "O -1.89 1.83 1.50 0.00", "O 1.10 0.90 -2.22 0.04", "O 0.38 0.49 0.38 0.90"]}, "spin_on_all_atoms_by_element": {"HSE06": {"Al": -0.01, "Ge": 0.0, "O": 1.01}, "DD-PBE0": {"Al": -0.01, "Ge": 0.0, "O": 1.01}, "r²SCAN": {"Al": -0.02, "Ge": 0.0, "O": 1.02}, "PBEsol": {"Al": -0.01, "Ge": 0.0, "O": 1.01}}, "isotopes": {"²⁷Al": {"I": "5/2", "γ/2π_MHz/T": 11.103, "Q_barn": 0.1466, "natural_abundance_percent": 100.0, "tests_on_radicals": {"with s-like spin": {"all_electron_a_in_HSE06_MHz": 640, "VASP's_error_percent": {"HSE06": -1, "r²SCAN": -5, "PBEsol": 0}}, "with pure p spin": {"all_electron_a_in_HSE06_MHz": -118, "VASP's_error_percent": {"HSE06": 4, "r²SCAN": 11, "PBEsol": -4}}, "VASP's_error_in_b_in_HSE06_percent": 0}}, "¹⁷O": {"I": "5/2", "γ/2π_MHz/T": -5.774, "Q_barn": -0.0256, "natural_abundance_percent": 0.038, "tests_on_radicals": {"with s-like spin": {"all_electron_a_in_HSE06_MHz": -275, "VASP's_error_percent": {"HSE06": 3, "r²SCAN": 15, "PBEsol": 6}}, "with pure p spin": {"all_electron_a_in_HSE06_MHz": -58.8, "VASP's_error_percent": {"HSE06": 5, "r²SCAN": 69, "PBEsol": 19}}, "VASP's_error_in_b_in_HSE06_percent": 2}}, "⁷³Ge": {"I": "9/2", "γ/2π_MHz/T": -1.49, "Q_barn": -0.19, "natural_abundance_percent": 7.73, "tests_on_radicals": {"with s-like spin": {"all_electron_a_in_HSE06_MHz": -209, "VASP's_error_percent": {"HSE06": -3, "r²SCAN": -4, "PBEsol": 0}}, "with pure p spin": {"all_electron_a_in_HSE06_MHz": -60.2, "VASP's_error_percent": {"HSE06": -12, "r²SCAN": -18, "PBEsol": 1}}, "VASP's_error_in_b_in_HSE06_percent": -1}}}, "about_the_shells": "No symmetry was imposed on the runs. The approximate point group has those of the crystal's operations that keep the nearby atoms within 0.07 Å (0.2 Å in a flexible network, if its bonds match), and the main spins and their couplings within 15%, in HSE06 or on a mesh if one was run. Spins and tensors are averaged over it, since the supercell and its k-point often have less symmetry than the defect. Where they split like nuclei by more than that, the group found is too low. A shell is the nuclei of one element that lie about as far from the defect's middle and whose principal values match within about 5% of the largest, by symmetry or by chance. Its values are their mean, and its place, neighbours and axis are those of one of them. Only the defect's own atoms, those with the most spin and the most strongly coupled are given, and none that lies nearly as close to the defect's image in the next cell. The values are for one frozen structure, whose spin can be gathered on fewer atoms than ESR finds. A real centre that hops or tunnels between like distortions shows their average, and one on another of the host's sites may differ.", "approximate_point_group": "C1", "shells": [{"nucleus": "²⁷Al", "count": 2, "role": "the defect's own", "place_Å": "-1.34 0.28 0.99", "from_the_nearest_atom_with_the_most_spin_Å": 1.83, "neighbours": "4 O at 1.72 to 1.83 Å", "spin_on_each_atom": {"HSE06": -0.005, "DD-PBE0": -0.005, "r²SCAN": -0.008, "PBEsol": -0.007}, "spin_in_its_sphere_in_HSE06": {"s": -0.003, "p": -0.006}, "isotropic_a_MHz": {"HSE06": -24.9, "DD-PBE0": -25.1, "r²SCAN": -26.2, "PBEsol": -24.2}, "axial_b_MHz": {"HSE06": 1.24, "DD-PBE0": 1.22, "r²SCAN": 1.02, "PBEsol": 0.9}, "principal_values_in_HSE06_MHz": [-26.3, -26.0, -22.4], "axis_of_b_in_HSE06": "0.91 0.16 -0.38", "quadrupole_coupling_eQVzz/h_MHz": {"HSE06": 10.1, "DD-PBE0": 10.4, "r²SCAN": 9.12, "PBEsol": 8.28}, "η_in_HSE06": 0.34}, {"nucleus": "¹⁷O", "count": 1, "role": "the one with the most spin in HSE06", "place_Å": "0.38 0.49 0.38", "neighbours": "2 Al at 1.83 to 1.84 Å", "spin_on_each_atom": {"HSE06": 0.899, "DD-PBE0": 0.93, "r²SCAN": 0.825, "PBEsol": 0.689}, "spin_in_its_sphere_in_HSE06": {"s": 0.012, "p": 0.701}, "isotropic_a_MHz": {"HSE06": -46.8, "DD-PBE0": -53.3, "r²SCAN": -94.6, "PBEsol": -23.8}, "core's_part_of_a_in_HSE06_MHz": 110, "axial_b_MHz": {"HSE06": -132, "DD-PBE0": -135, "r²SCAN": -122, "PBEsol": -100}, "principal_values_in_HSE06_MHz": [-310, 85.0, 84.5], "axis_of_b_in_HSE06": "0.33 -0.65 0.69", "quadrupole_coupling_eQVzz/h_MHz": {"HSE06": -15.4, "DD-PBE0": -16.0, "r²SCAN": -14.1, "PBEsol": -11.1}, "η_in_HSE06": 0.34}, {"nucleus": "¹⁷O", "count": 1, "place_Å": "1.10 0.90 -2.22", "from_the_nearest_atom_with_the_most_spin_Å": 2.73, "neighbours": "1 Ge at 1.71 Å and 1 Al at 1.73 Å", "spin_on_each_atom": {"HSE06": 0.045, "DD-PBE0": 0.032, "r²SCAN": 0.074, "PBEsol": 0.111}, "spin_in_its_sphere_in_HSE06": {"s": 0.001, "p": 0.041}, "isotropic_a_MHz": {"HSE06": -8.86, "DD-PBE0": -8.9, "r²SCAN": -12.7, "PBEsol": -6.34}, "core's_part_of_a_in_HSE06_MHz": 6.67, "axial_b_MHz": {"HSE06": -8.16, "DD-PBE0": -6.06, "r²SCAN": -12.5, "PBEsol": -17.2}, "principal_values_in_HSE06_MHz": [-25.2, -0.78, -0.61], "axis_of_b_in_HSE06": "-0.40 0.31 0.86", "quadrupole_coupling_eQVzz/h_MHz": {"HSE06": -6.1, "DD-PBE0": -6.23, "r²SCAN": -5.66, "PBEsol": -5.37}, "η_in_HSE06": 0.07}, {"nucleus": "¹⁷O", "count": 1, "place_Å": "-1.31 -0.77 2.35", "from_the_nearest_atom_with_the_most_spin_Å": 2.88, "neighbours": "1 Ge at 1.70 Å and 1 Al at 1.72 Å", "spin_on_each_atom": {"HSE06": 0.027, "DD-PBE0": 0.02, "r²SCAN": 0.044, "PBEsol": 0.068}, "spin_in_its_sphere_in_HSE06": {"p": 0.025}, "isotropic_a_MHz": {"HSE06": -0.47, "DD-PBE0": -0.7, "r²SCAN": -3.02, "PBEsol": -0.96}, "core's_part_of_a_in_HSE06_MHz": 4.18, "axial_b_MHz": {"HSE06": -5.13, "DD-PBE0": -4.02, "r²SCAN": -7.59, "PBEsol": -10.6}, "principal_values_in_HSE06_MHz": [-10.7, 4.73, 4.59], "axis_of_b_in_HSE06": "0.84 0.28 -0.47", "quadrupole_coupling_eQVzz/h_MHz": {"HSE06": -6.17, "DD-PBE0": -6.24, "r²SCAN": -5.85, "PBEsol": -5.75}, "η_in_HSE06": 0.35}, {"nucleus": "⁷³Ge", "count": 1, "place_Å": "2.09 2.18 -2.77", "from_the_nearest_atom_with_the_most_spin_Å": 3.97, "neighbours": "4 O at 1.71 to 1.76 Å", "spin_on_each_atom": {"HSE06": 0.0, "DD-PBE0": 0.0, "r²SCAN": 0.0, "PBEsol": 0.0}, "spin_in_its_sphere_in_HSE06": {"d": 0.001}, "isotropic_a_MHz": {"HSE06": 1.27, "DD-PBE0": 0.88, "r²SCAN": 2.49, "PBEsol": 3.21}, "axial_b_MHz": {"HSE06": -0.08, "DD-PBE0": -0.06, "r²SCAN": -0.08, "PBEsol": -0.08}, "principal_values_in_HSE06_MHz": [1.39, 1.32, 1.12], "axis_of_b_in_HSE06": "0.42 0.90 -0.06", "quadrupole_coupling_eQVzz/h_MHz": {"HSE06": 25.6, "DD-PBE0": 26.5, "r²SCAN": 23.8, "PBEsol": 22.6}, "η_in_HSE06": 0.27}, {"nucleus": "⁷³Ge", "count": 1, "place_Å": "-0.37 -2.08 2.87", "from_the_nearest_atom_with_the_most_spin_Å": 3.66, "neighbours": "4 O at 1.70 to 1.75 Å", "spin_on_each_atom": {"HSE06": -0.001, "DD-PBE0": -0.001, "r²SCAN": -0.001, "PBEsol": 0.0}, "isotropic_a_MHz": {"HSE06": 0.97, "DD-PBE0": 0.79, "r²SCAN": 1.51, "PBEsol": 1.76}, "axial_b_MHz": {"HSE06": -0.07, "DD-PBE0": -0.07, "r²SCAN": -0.09, "PBEsol": -0.12}, "principal_values_in_HSE06_MHz": [1.06, 1.03, 0.82], "axis_of_b_in_HSE06": "0.22 0.75 -0.63", "quadrupole_coupling_eQVzz/h_MHz": {"HSE06": 25.9, "DD-PBE0": 26.7, "r²SCAN": 24.4, "PBEsol": 23.0}, "η_in_HSE06": 0.22}, {"nucleus": "⁷³Ge", "count": 1, "place_Å": "-3.72 -0.16 -0.92", "from_the_nearest_atom_with_the_most_spin_Å": 4.35, "neighbours": "4 O at 1.70 to 1.75 Å", "spin_on_each_atom": {"HSE06": 0.0, "DD-PBE0": 0.0, "r²SCAN": 0.0, "PBEsol": 0.0}, "isotropic_a_MHz": {"HSE06": 0.57, "DD-PBE0": 0.51, "r²SCAN": 0.95, "PBEsol": 1.4}, "axial_b_MHz": {"HSE06": -0.04, "DD-PBE0": -0.03, "r²SCAN": -0.05, "PBEsol": -0.07}, "principal_values_in_HSE06_MHz": [0.62, 0.6, 0.5], "quadrupole_coupling_eQVzz/h_MHz": {"HSE06": 28.3, "DD-PBE0": 29.0, "r²SCAN": 26.9, "PBEsol": 26.0}, "η_in_HSE06": 0.13}], "agreement_between_methods": {"about": "Each is against HSE06. The overlap is 1 − Σ|s − s′|/Σ(|s| + |s′|) over all atoms, and is 1 where their spins are the same. The counts and the mean are over the shells above that have a principal value of 5 MHz or more in HSE06, and the mean is of the changes' sizes, in the principal value whose axis lies nearest to that of HSE06's largest.", "DD-PBE0": {"overlap_of_the_atoms'_spins": 0.97, "shells_with_the_same_sign_of_a": "4 of 4", "same_strongest_shell": true, "mean_change_in_the_largest_principal_value_percent": 10}, "r²SCAN": {"overlap_of_the_atoms'_spins": 0.92, "shells_with_the_same_sign_of_a": "4 of 4", "same_strongest_shell": true, "mean_change_in_the_largest_principal_value_percent": 33}, "PBEsol": {"overlap_of_the_atoms'_spins": 0.79, "shells_with_the_same_sign_of_a": "4 of 4", "same_strongest_shell": true, "mean_change_in_the_largest_principal_value_percent": 50}}, "host_crystal": {"space_group": "P3_121", "primitive_cell_Å": ["4.9873 0.0000 0.0000", "-2.4936 4.3191 0.0000", "0.0000 0.0000 5.6746"], "supercell_matrix": [[0, 1, -2], [2, -1, 0], [-3, -2, 0]], "nearest_image_Å": 12.4}, "run_times": ["a rough start in PBEsol or PBEsol+U, an HSE06 relaxation, and the couplings in HSE06 and then in the three other methods, in VASP (126 atoms): 5,126 s on 16 vCPUs (AMD EPYC)."]}